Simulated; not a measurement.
{"material": "amorphous AlGaO₃ on InGaAs₂", "family": "amorphous insulators on silicon, germanium and other cubic channels", "design": {"channel": "InGaAs2", "host": "Ga", "guest": "Al", "share": 0.5, "nitrogen": 0}, "what": "one periodic stack of amorphous AlGaO₃ and InGaAs₂(001), with two interfaces", "formula": "Al34Ga58In24As40O114", "method": "A stack is periodic, with two abrupt interfaces on InGaAs₂(001), and has no native oxide, interlayer, hydrogen or fixed charge. Both of the channel's faces end in Ga and In. The insulator has just enough extra anions to take the electrons of the faces' cut bonds. The channel is an unstrained, ordered cell of eight atoms, and not a random alloy. The insulator was melted and quenched between the faces by the learned potential PET-MAD, with every mass set to 25 u, under restraints that keep the channel whole, its back bonds free of anions, the anions apart and the film unpolarised. Then r²SCAN relaxed it for up to about eight steps at one k-point, with the channel's inner planes held, and lined up the two sides by the potentials at their atoms. The insulator's edges are medians over 6 cells of the glass alone, which PET-MAD quenched and r²SCAN relaxed. They are from PBE0 with 1/ε∞ of exact exchange, in one snapshot of PET-MAD's zero-point and 300 K vibrations. The channel's edges are HSE06's at r²SCAN's lattice, with the valence edge raised as spin–orbit coupling raises r²SCAN's. The code is our DFT code, but for the channel's lattice and spin–orbit shift and the glass's ε∞, which are VASP's.", "check_against_measurements": {"summary": "This method failed its check, against internal photoemission from one group on 12 channels and photoemission from seven groups on silicon. Between channels, a change in the insulator's conduction edge over the channel's valence edge was 0.68 eV off (root mean square), where 0.5 was allowed and predicting no change gives 0.70. A change of insulator was 0.69 eV off for electrons, against 0.64, and 0.87 for holes, against 0.92. Without silica, both were about twice as far off as predicting no change. Against internal photoemission, the conduction edges of insulators other than silica lay 0.5 eV too low on silicon, on average, and 0.5 eV too high on germanium. Barriers for holes were 0.7 eV too high on average, and Al₂O₃'s and HfO₂'s on silicon 0.9 to 2.3 eV too high. Nine of the alloy channels weren't compared, SiGe among them. The channel's gap, which the barrier for electrons subtracts, is unchecked, as are the density, the permittivity and the bonds.", "properties": {}}, "caveats": ["The potential feels no long-range field, and it sets where the ions near the interface end up, and so the interface's dipole. Melting eight pairs again in r²SCAN moved their mean barriers by up to 0.7 eV, and the standard errors leave that out.", "A stack has a gap if r²SCAN gives it over 0.3 eV at its one k-point. The others are averaged in, and the mean is unsound if they are the majority.", "By our own rule, a cell is partly crystallised if its cations' strongest Bragg peak is over half a perfect crystal's. Glassy ones have 0.15 to 0.4 of it, and some lie between.", "The hybrid's gaps of these glasses can miss those of real films by about 2 eV either way. Silica's is 9.9 eV against a measured 8.9 (Afanas'ev and Stesmans, 2000)."], "against_photoemission": "This very pair wasn't compared. In the check's Al₂O₃ on InGaAs₂, the insulator's conduction edge over the channel's valence edge is 0.27 eV below one group's measured value, and the barrier for holes is 1.33 eV above what follows from that group's gap of the insulator. This design may miss by another amount.", "this_stack": {"electron_barrier_ev": 1.902, "hole_barrier_ev": 3.404, "r2scan_gap_at_one_k_point_ev": 1.465}, "mean_of_all_stacks": {"electron_barrier_ev": 1.327, "hole_barrier_ev": 3.98, "percent_with_a_gap": 100.0}, "partly_crystallised": false, "strongest_bragg_peak_of_the_cations": 0.123, "mean_atom_of_the_channel_faces": {"bonds_to_insulator_anions": 2.438, "bonds_to_insulator_cations": 0.5, "bonds_along_the_face": 0.0, "share_with_under_four_bonds": 0.0}, "largest_force_left_ev_angstrom": 0.039, "quench_ps": 14.7, "structure_from_learned_potential": {"lattice_angstrom": [[11.782, 0.0, 0.0], [0.0, 11.782, 0.0], [0.0, 0.0, 33.527]], "sites_fractional": [["Ga", 0.0001, 0.968, 0.439], ["In", 0.2649, 0.2944, 0.4398], ["Ga", 0.9886, 0.5194, 0.4244], ["In", 0.2445, 0.7631, 0.455], ["Ga", 0.4687, 0.9818, 0.4327], ["In", 0.8032, 0.273, 0.4488], ["Ga", 0.5181, 0.5014, 0.429], ["In", 0.7509, 0.7557, 0.4444], ["As", 0.1163, 0.3846, 0.3908], ["As", 0.3784, 0.1382, 0.3964], ["As", 0.1284, 0.8641, 0.3961], ["As", 0.3837, 0.638, 0.3992], ["As", 0.6309, 0.3552, 0.3958], ["As", 0.8947, 0.1209, 0.4], ["As", 0.6111, 0.871, 0.3963], ["As", 0.8693, 0.647, 0.3883], ["Ga", 0.0019, 0.2487, 0.3514], ["In", 0.2516, 0.0039, 0.3522], ["Ga", 0.0041, 0.7549, 0.3497], ["In", 0.2596, 0.5115, 0.3513], ["Ga", 0.5036, 0.2479, 0.3515], ["In", 0.7494, 0.0027, 0.3538], ["Ga", 0.4983, 0.7475, 0.3514], ["In", 0.7463, 0.4962, 0.3511], ["As", 0.1151, 0.125, 0.3075], ["As", 0.385, 0.375, 0.3075], ["As", 0.1151, 0.625, 0.3075], ["As", 0.385, 0.875, 0.3075], ["As", 0.6151, 0.125, 0.3075], ["As", 0.885, 0.375, 0.3075], ["As", 0.6151, 0.625, 0.3075], ["As", 0.885, 0.875, 0.3075], ["Ga", 0.0, 0.0, 0.2635], ["In", 0.25, 0.25, 0.2635], ["Ga", 0.0, 0.5, 0.2635], ["In", 0.25, 0.75, 0.2635], ["Ga", 0.5, 0.0, 0.2635], ["In", 0.75, 0.25, 0.2635], ["Ga", 0.5, 0.5, 0.2635], ["In", 0.75, 0.75, 0.2635], ["As", 0.1151, 0.375, 0.2196], ["As", 0.385, 0.125, 0.2196], ["As", 0.1151, 0.875, 0.2196], ["As", 0.385, 0.625, 0.2196], ["As", 0.6151, 0.375, 0.2196], ["As", 0.885, 0.125, 0.2196], ["As", 0.6151, 0.875, 0.2196], ["As", 0.885, 0.625, 0.2196], ["Ga", 0.0, 0.25, 0.1757], ["In", 0.25, 0.0, 0.1757], ["Ga", 0.0, 0.75, 0.1757], ["In", 0.25, 0.5, 0.1757], ["Ga", 0.5, 0.25, 0.1757], ["In", 0.75, 0.0, 0.1757], ["Ga", 0.5, 0.75, 0.1757], ["In", 0.75, 0.5, 0.1757], ["As", 0.1151, 0.125, 0.1318], ["As", 0.385, 0.375, 0.1318], ["As", 0.1151, 0.625, 0.1318], ["As", 0.385, 0.875, 0.1318], ["As", 0.6151, 0.125, 0.1318], ["As", 0.885, 0.375, 0.1318], ["As", 0.6151, 0.625, 0.1318], ["As", 0.885, 0.875, 0.1318], ["Ga", 0.0014, 0.0011, 0.089], ["In", 0.2635, 0.237, 0.0878], ["Ga", 0.9992, 0.504, 0.0888], ["In", 0.2502, 0.7503, 0.0842], ["Ga", 0.4981, 0.9965, 0.0871], ["In", 0.748, 0.2535, 0.0896], ["Ga", 0.4976, 0.5022, 0.0874], ["In", 0.7571, 0.7446, 0.0865], ["As", 0.1284, 0.3797, 0.0509], ["As", 0.393, 0.1149, 0.0387], ["As", 0.1179, 0.8898, 0.0433], ["As", 0.3875, 0.621, 0.0365], ["As", 0.6241, 0.3859, 0.0465], ["As", 0.8775, 0.1241, 0.0466], ["As", 0.6159, 0.8714, 0.0441], ["As", 0.8962, 0.6246, 0.0407], ["Ga", 0.0108, 0.2494, 0.0142], ["In", 0.2239, 0.0251, 0.9914], ["Ga", 0.9973, 0.7742, 0.9994], ["In", 0.2803, 0.4519, 0.9983], ["Ga", 0.5347, 0.2443, 0.0039], ["In", 0.7526, 0.9937, 0.0013], ["Ga", 0.5307, 0.7346, 0.9966], ["In", 0.7344, 0.527, 0.9997], ["O", 0.2268, 0.4641, 0.7641], ["O", 0.8527, 0.9287, 0.6968], ["Ga", 0.1346, 0.8317, 0.7827], ["O", 0.6519, 0.4237, 0.5888], ["O", 0.9197, 0.2422, 0.5004], ["O", 0.5323, 0.0251, 0.4817], ["Al", 0.7368, 0.0438, 0.839], ["Ga", 0.0453, 0.0381, 0.599], ["O", 0.639, 0.5792, 0.4548], ["O", 0.6419, 0.5639, 0.7615], ["Ga", 0.0534, 0.241, 0.6745], ["Al", 0.2676, 0.0474, 0.9008], ["Al", 0.0688, 0.2731, 0.4993], ["O", 0.4179, 0.2727, 0.8868], ["Ga", 0.564, 0.2354, 0.8654], ["O", 0.8356, 0.6345, 0.4965], ["Ga", 0.1141, 0.5498, 0.7929], ["Ga", 0.7842, 0.6552, 0.6687], ["O", 0.066, 0.139, 0.7968], ["Al", 0.5814, 0.1891, 0.6972], ["Ga", 0.1557, 0.2734, 0.5915], ["Al", 0.4128, 0.9653, 0.513], ["Ga", 0.6449, 0.9529, 0.5107], ["O", 0.0625, 0.7881, 0.6865], ["Al", 0.0443, 0.6629, 0.7153], ["Al", 0.1158, 0.583, 0.5877], ["Ga", 0.1736, 0.081, 0.5184], ["Al", 0.4425, 0.0338, 0.6329], ["Ga", 0.8847, 0.3604, 0.9343], ["Ga", 0.3725, 0.6457, 0.538], ["Ga", 0.8257, 0.9209, 0.6423], ["O", 0.4981, 0.7467, 0.7764], ["Ga", 0.2547, 0.7121, 0.8535], ["O", 0.6541, 0.1063, 0.8778], ["O", 0.9808, 0.4979, 0.8053], ["O", 0.6264, 0.5667, 0.8882], ["O", 0.3418, 0.9076, 0.7345], ["Ga", 0.6313, 0.7241, 0.7443], ["O", 0.7581, 0.4361, 0.9492], ["Ga", 0.5811, 0.8247, 0.8196], ["Ga", 0.6169, 0.5425, 0.821], ["O", 0.4799, 0.6865, 0.5779], ["O", 0.1051, 0.2099, 0.5459], ["O", 0.7795, 0.0307, 0.5086], ["Al", 0.7669, 0.7179, 0.5354], ["O", 0.2755, 0.8068, 0.8077], ["O", 0.0582, 0.5775, 0.5381], ["Al", 0.8329, 0.8727, 0.9307], ["Al", 0.2205, 0.448, 0.7107], ["Al", 0.9853, 0.0091, 0.8024], ["Ga", 0.7581, 0.5061, 0.479], ["Ga", 0.931, 0.1785, 0.8777], ["O", 0.0189, 0.1193, 0.7066], ["O", 0.5369, 0.0539, 0.673], ["O", 0.2249, 0.3702, 0.9449], ["O", 0.0622, 0.9031, 0.8265], ["O", 0.099, 0.5291, 0.7], ["O", 0.4156, 0.8975, 0.6214], ["O", 0.8711, 0.0362, 0.7688], ["O", 0.7469, 0.7679, 0.9057], ["Al", 0.7714, 0.7615, 0.8521], ["O", 0.7265, 0.0012, 0.6147], ["Ga", 0.9144, 0.934, 0.5156], ["O", 0.9078, 0.6161, 0.7016], ["Al", 0.8916, 0.4202, 0.8347], ["Ga", 0.358, 0.2878, 0.9354], ["Al", 0.0001, 0.8155, 0.8634], ["O", 0.6342, 0.6425, 0.97], ["O", 0.6325, 0.1634, 0.9725], ["Ga", 0.9635, 0.1728, 0.7548], ["O", 0.1981, 0.3018, 0.6899], ["Ga", 0.0111, 0.7554, 0.6342], ["Ga", 0.6293, 0.4523, 0.7278], ["O", 0.1065, 0.1559, 0.9857], ["O", 0.5024, 0.1293, 0.5973], ["O", 0.8583, 0.2783, 0.7635], ["O", 0.4293, 0.3416, 0.979], ["O", 0.244, 0.3213, 0.8284], ["O", 0.1593, 0.425, 0.6007], ["Ga", 0.3268, 0.4576, 0.8086], ["Al", 0.4564, 0.8307, 0.5797], ["Al", 0.1291, 0.2467, 0.9429], ["Ga", 0.4355, 0.855, 0.9034], ["O", 0.1231, 0.7908, 0.5053], ["Ga", 0.0126, 0.9435, 0.7002], ["O", 0.4796, 0.1275, 0.7413], ["Al", 0.7001, 0.4013, 0.6392], ["O", 0.7148, 0.8994, 0.8379], ["Ga", 0.849, 0.1497, 0.5375], ["O", 0.0063, 0.331, 0.9646], ["Al", 0.6591, 0.3275, 0.5483], ["O", 0.2686, 0.157, 0.9379], ["Al", 0.7059, 0.1444, 0.9268], ["Ga", 0.3162, 0.2278, 0.664], ["O", 0.2, 0.9446, 0.9329], ["O", 0.0423, 0.0085, 0.4921], ["Ga", 0.6617, 0.1391, 0.6127], ["O", 0.1185, 0.7407, 0.8792], ["O", 0.8056, 0.504, 0.6494], ["O", 0.9718, 0.2903, 0.8405], ["O", 0.957, 0.8877, 0.905], ["O", 0.9582, 0.3536, 0.669], ["O", 0.6757, 0.69, 0.8206], ["Ga", 0.1815, 0.8321, 0.5544], ["O", 0.9288, 0.0386, 0.5631], ["O", 0.6733, 0.2519, 0.6512], ["Al", 0.1516, 0.5407, 0.498], ["O", 0.8658, 0.846, 0.9818], ["O", 0.8497, 0.766, 0.6342], ["Al", 0.7648, 0.9763, 0.7358], ["O", 0.0637, 0.937, 0.7525], ["O", 0.3258, 0.3388, 0.5445], ["O", 0.8743, 0.4422, 0.8879], ["O", 0.0181, 0.5915, 0.6284], ["O", 0.1095, 0.7317, 0.9658], ["O", 0.4824, 0.9528, 0.8041], ["O", 0.4716, 0.1953, 0.8218], ["O", 0.4762, 0.4661, 0.8172], ["Al", 0.5695, 0.5586, 0.5767], ["O", 0.1587, 0.9847, 0.5653], ["O", 0.0648, 0.6114, 0.4615], ["O", 0.6814, 0.8699, 0.7561], ["O", 0.3224, 0.073, 0.6662], ["O", 0.4574, 0.2825, 0.6763], ["O", 0.7552, 0.0009, 0.9396], ["O", 0.7056, 0.1094, 0.7207], ["Al", 0.4552, 0.432, 0.6635], ["O", 0.5241, 0.2728, 0.5358], ["O", 0.5275, 0.9254, 0.5471], ["O", 0.3472, 0.4877, 0.6903], ["O", 0.306, 0.2403, 0.6076], ["O", 0.1658, 0.1804, 0.4734], ["Ga", 0.4404, 0.3886, 0.5107], ["O", 0.3381, 0.8237, 0.5428], ["O", 0.4043, 0.9995, 0.8955], ["O", 0.9056, 0.7339, 0.8388], ["O", 0.1413, 0.3976, 0.4884], ["Al", 0.4047, 0.2047, 0.5631], ["O", 0.6506, 0.3133, 0.8988], ["O", 0.8859, 0.0615, 0.8454], ["O", 0.2652, 0.5857, 0.5725], ["O", 0.2344, 0.5726, 0.831], ["O", 0.5988, 0.4627, 0.6746], ["O", 0.2384, 0.1177, 0.8541], ["O", 0.1182, 0.7463, 0.5936], ["O", 0.9009, 0.7939, 0.5419], ["O", 0.7377, 0.2135, 0.5686], ["Ga", 0.9903, 0.6963, 0.5061], ["Al", 0.1709, 0.7964, 0.9254], ["O", 0.4495, 0.4687, 0.6125], ["O", 0.4116, 0.3969, 0.4581], ["O", 0.486, 0.5241, 0.5319], ["O", 0.629, 0.3026, 0.7364], ["O", 0.5142, 0.7929, 0.9458], ["O", 0.5302, 0.7763, 0.8706], ["Al", 0.342, 0.2202, 0.8454], ["O", 0.3388, 0.0893, 0.5315], ["O", 0.0978, 0.6877, 0.7641], ["O", 0.6706, 0.1237, 0.7991], ["Al", 0.7302, 0.2096, 0.7591], ["O", 0.6569, 0.7013, 0.6917], ["Al", 0.3942, 0.8523, 0.7777], ["O", 0.8746, 0.4364, 0.45], ["Al", 0.6128, 0.697, 0.9154], ["Al", 0.7161, 0.4486, 0.8926], ["Ga", 0.3152, 0.4431, 0.5874], ["O", 0.6884, 0.8063, 0.502], ["Al", 0.9603, 0.5003, 0.6674], ["O", 0.08, 0.2, 0.8949], ["Al", 0.523, 0.0902, 0.7893], ["O", 0.8442, 0.2083, 0.9212], ["O", 0.3107, 0.7554, 0.9031], ["Ga", 0.4118, 0.0195, 0.7096], ["O", 0.2837, 0.6168, 0.4928], ["O", 0.0809, 0.173, 0.6249], ["Al", 0.1183, 0.2269, 0.8385], ["O", 0.7349, 0.4391, 0.8337], ["O", 0.8996, 0.8621, 0.4628], ["O", 0.6943, 0.6353, 0.5673], ["O", 0.9939, 0.9432, 0.6386], ["O", 0.714, 0.3716, 0.5024], ["O", 0.3562, 0.9073, 0.4669]]}, "structure_after_r2scan": {"lattice_angstrom": [[11.782, 0.0, 0.0], [0.0, 11.782, 0.0], [0.0, 0.0, 33.527]], "sites_fractional": [["Ga", 0.9958, 0.9629, 0.4389], ["In", 0.2608, 0.2878, 0.4401], ["Ga", 0.9851, 0.5129, 0.4242], ["In", 0.2396, 0.7568, 0.4552], ["Ga", 0.4641, 0.9771, 0.433], ["In", 0.7988, 0.2672, 0.4489], ["Ga", 0.5154, 0.4967, 0.4291], ["In", 0.7464, 0.7495, 0.4443], ["As", 0.1143, 0.3799, 0.3909], ["As", 0.3772, 0.135, 0.3966], ["As", 0.1255, 0.8597, 0.3963], ["As", 0.3828, 0.6356, 0.3998], ["As", 0.6287, 0.3509, 0.3959], ["As", 0.893, 0.1178, 0.4001], ["As", 0.6077, 0.8675, 0.3966], ["As", 0.8679, 0.6436, 0.3884], ["Ga", 0.9991, 0.2461, 0.3514], ["In", 0.2489, 0.0009, 0.3528], ["Ga", 0.0021, 0.7526, 0.3498], ["In", 0.2576, 0.5094, 0.3518], ["Ga", 0.5011, 0.2462, 0.3514], ["In", 0.7472, 0.0002, 0.3544], ["Ga", 0.4963, 0.7454, 0.3514], ["In", 0.7438, 0.4933, 0.3514], ["As", 0.1151, 0.125, 0.3075], ["As", 0.385, 0.375, 0.3075], ["As", 0.1151, 0.625, 0.3075], ["As", 0.385, 0.875, 0.3075], ["As", 0.6151, 0.125, 0.3075], ["As", 0.885, 0.375, 0.3075], ["As", 0.6151, 0.625, 0.3075], ["As", 0.885, 0.875, 0.3075], ["Ga", 0.0, 0.0, 0.2635], ["In", 0.25, 0.25, 0.2635], ["Ga", 0.0, 0.5, 0.2635], ["In", 0.25, 0.75, 0.2635], ["Ga", 0.5, 0.0, 0.2635], ["In", 0.75, 0.25, 0.2635], ["Ga", 0.5, 0.5, 0.2635], ["In", 0.75, 0.75, 0.2635], ["As", 0.1151, 0.375, 0.2196], ["As", 0.385, 0.125, 0.2196], ["As", 0.1151, 0.875, 0.2196], ["As", 0.385, 0.625, 0.2196], ["As", 0.6151, 0.375, 0.2196], ["As", 0.885, 0.125, 0.2196], ["As", 0.6151, 0.875, 0.2196], ["As", 0.885, 0.625, 0.2196], ["Ga", 0.0, 0.25, 0.1757], ["In", 0.25, 0.0, 0.1757], ["Ga", 0.0, 0.75, 0.1757], ["In", 0.25, 0.5, 0.1757], ["Ga", 0.5, 0.25, 0.1757], ["In", 0.75, 0.0, 0.1757], ["Ga", 0.5, 0.75, 0.1757], ["In", 0.75, 0.5, 0.1757], ["As", 0.1151, 0.125, 0.1318], ["As", 0.385, 0.375, 0.1318], ["As", 0.1151, 0.625, 0.1318], ["As", 0.385, 0.875, 0.1318], ["As", 0.6151, 0.125, 0.1318], ["As", 0.885, 0.375, 0.1318], ["As", 0.6151, 0.625, 0.1318], ["As", 0.885, 0.875, 0.1318], ["Ga", 0.9997, 0.0018, 0.0889], ["In", 0.261, 0.2388, 0.0879], ["Ga", 0.9978, 0.5052, 0.0887], ["In", 0.2487, 0.7507, 0.0847], ["Ga", 0.4969, 0.9978, 0.0871], ["In", 0.7469, 0.2542, 0.09], ["Ga", 0.4953, 0.5033, 0.0877], ["In", 0.7549, 0.7468, 0.0863], ["As", 0.1252, 0.3802, 0.0505], ["As", 0.388, 0.1136, 0.0388], ["As", 0.1138, 0.8871, 0.0434], ["As", 0.3823, 0.6197, 0.0369], ["As", 0.6196, 0.3845, 0.0472], ["As", 0.8739, 0.1229, 0.0466], ["As", 0.6124, 0.8722, 0.0436], ["As", 0.893, 0.6254, 0.0404], ["Ga", 0.0074, 0.2478, 0.0149], ["In", 0.2181, 0.0232, 0.9919], ["Ga", 0.9914, 0.775, 0.9986], ["In", 0.2756, 0.4511, 0.9978], ["Ga", 0.5277, 0.2441, 0.0051], ["In", 0.7461, 0.9974, 0.0006], ["Ga", 0.5236, 0.7342, 0.9976], ["In", 0.728, 0.5269, 0.0011], ["O", 0.2191, 0.4567, 0.764], ["O", 0.8514, 0.9154, 0.6975], ["Ga", 0.1242, 0.8273, 0.7792], ["O", 0.6453, 0.4135, 0.5889], ["O", 0.9156, 0.2347, 0.5004], ["O", 0.528, 0.0175, 0.482], ["Al", 0.7212, 0.0361, 0.8423], ["Ga", 0.0396, 0.0287, 0.5987], ["O", 0.6373, 0.5747, 0.4543], ["O", 0.6311, 0.5515, 0.7618], ["Ga", 0.0458, 0.2304, 0.6744], ["Al", 0.2637, 0.0439, 0.9018], ["Al", 0.0651, 0.2646, 0.4993], ["O", 0.4083, 0.2691, 0.8865], ["Ga", 0.5534, 0.233, 0.8659], ["O", 0.8327, 0.6264, 0.4971], ["Ga", 0.1062, 0.5435, 0.7922], ["Ga", 0.7769, 0.6434, 0.6684], ["O", 0.055, 0.1234, 0.8016], ["Al", 0.5787, 0.1767, 0.6975], ["Ga", 0.1509, 0.263, 0.5919], ["Al", 0.4083, 0.9574, 0.513], ["Ga", 0.6401, 0.9448, 0.511], ["O", 0.0553, 0.7705, 0.6838], ["Al", 0.0372, 0.6495, 0.714], ["Al", 0.111, 0.5708, 0.587], ["Ga", 0.1691, 0.0721, 0.5183], ["Al", 0.4376, 0.0256, 0.6326], ["Ga", 0.8789, 0.3633, 0.9368], ["Ga", 0.3676, 0.6362, 0.5381], ["Ga", 0.8208, 0.9103, 0.6432], ["O", 0.4899, 0.7362, 0.7768], ["Ga", 0.2478, 0.7092, 0.8523], ["O", 0.6396, 0.1035, 0.8793], ["O", 0.9724, 0.4911, 0.8038], ["O", 0.6191, 0.5624, 0.8899], ["O", 0.345, 0.8926, 0.7321], ["Ga", 0.6215, 0.7114, 0.7443], ["O", 0.7494, 0.4341, 0.9507], ["Ga", 0.5763, 0.8164, 0.8188], ["Ga", 0.6084, 0.5341, 0.8214], ["O", 0.4746, 0.6772, 0.5782], ["O", 0.1013, 0.2013, 0.5459], ["O", 0.7743, 0.0235, 0.5083], ["Al", 0.7633, 0.7095, 0.5359], ["O", 0.2641, 0.8031, 0.8063], ["O", 0.0542, 0.5673, 0.5376], ["Al", 0.8237, 0.8733, 0.9299], ["Al", 0.2135, 0.437, 0.7106], ["Al", 0.9622, 0.0071, 0.8125], ["Ga", 0.7549, 0.4995, 0.4789], ["Ga", 0.9203, 0.1852, 0.88], ["O", 0.0115, 0.108, 0.7051], ["O", 0.5336, 0.0444, 0.6724], ["O", 0.219, 0.3678, 0.9445], ["O", 0.0325, 0.8811, 0.8214], ["O", 0.0917, 0.5158, 0.6989], ["O", 0.4106, 0.8896, 0.6212], ["O", 0.872, 0.014, 0.7707], ["O", 0.7347, 0.7653, 0.9081], ["Al", 0.7595, 0.7485, 0.8551], ["O", 0.7223, 0.9909, 0.6153], ["Ga", 0.9094, 0.926, 0.5152], ["O", 0.9006, 0.6026, 0.7006], ["Al", 0.885, 0.4211, 0.8363], ["Ga", 0.3518, 0.2852, 0.9357], ["Al", 0.9863, 0.7961, 0.8626], ["O", 0.6252, 0.6395, 0.9716], ["O", 0.6262, 0.1617, 0.9741], ["Ga", 0.9639, 0.1473, 0.755], ["O", 0.1911, 0.291, 0.6902], ["Ga", 0.0022, 0.7405, 0.6323], ["Ga", 0.6248, 0.4385, 0.7284], ["O", 0.1009, 0.1534, 0.986], ["O", 0.4978, 0.1207, 0.597], ["O", 0.8595, 0.2553, 0.7627], ["O", 0.4231, 0.3403, 0.9791], ["O", 0.2348, 0.3141, 0.8281], ["O", 0.1547, 0.4149, 0.6006], ["Ga", 0.3173, 0.451, 0.809], ["Al", 0.4502, 0.8214, 0.5797], ["Al", 0.1234, 0.2443, 0.9434], ["Ga", 0.4309, 0.852, 0.9029], ["O", 0.1178, 0.7832, 0.5052], ["Ga", 0.0138, 0.9284, 0.6974], ["O", 0.475, 0.1184, 0.7409], ["Al", 0.6936, 0.3896, 0.6393], ["O", 0.7114, 0.8902, 0.8389], ["Ga", 0.8445, 0.1417, 0.5372], ["O", 0.0022, 0.3295, 0.9652], ["Al", 0.6544, 0.3185, 0.5482], ["O", 0.2633, 0.154, 0.9385], ["Al", 0.6957, 0.1479, 0.9275], ["Ga", 0.311, 0.219, 0.6646], ["O", 0.1931, 0.9417, 0.9327], ["O", 0.0376, 0.0012, 0.492], ["Ga", 0.657, 0.1283, 0.6125], ["O", 0.113, 0.7396, 0.8783], ["O", 0.7979, 0.4931, 0.6486], ["O", 0.9647, 0.2897, 0.8414], ["O", 0.9401, 0.8845, 0.8997], ["O", 0.951, 0.3419, 0.6657], ["O", 0.6675, 0.6808, 0.821], ["Ga", 0.1756, 0.8226, 0.5544], ["O", 0.9236, 0.0305, 0.5628], ["O", 0.6694, 0.2403, 0.6516], ["Al", 0.1484, 0.5319, 0.4976], ["O", 0.8629, 0.8505, 0.9806], ["O", 0.8413, 0.7552, 0.6338], ["Al", 0.7636, 0.9597, 0.7372], ["O", 0.0899, 0.9329, 0.7438], ["O", 0.3224, 0.33, 0.5442], ["O", 0.8664, 0.4393, 0.8892], ["O", 0.0094, 0.5779, 0.6265], ["O", 0.1009, 0.7302, 0.9642], ["O", 0.4765, 0.9441, 0.8034], ["O", 0.4637, 0.1881, 0.8216], ["O", 0.4672, 0.4579, 0.8182], ["Al", 0.5643, 0.5499, 0.5768], ["O", 0.1528, 0.9748, 0.5652], ["O", 0.0616, 0.6042, 0.4614], ["O", 0.6782, 0.8535, 0.757], ["O", 0.3188, 0.0646, 0.666], ["O", 0.4532, 0.272, 0.6767], ["O", 0.748, 0.0029, 0.9387], ["O", 0.7021, 0.0921, 0.722], ["Al", 0.4503, 0.421, 0.6638], ["O", 0.52, 0.2632, 0.5352], ["O", 0.522, 0.9147, 0.5468], ["O", 0.3413, 0.4743, 0.6906], ["O", 0.3023, 0.233, 0.6078], ["O", 0.1623, 0.1723, 0.4734], ["Ga", 0.4371, 0.3797, 0.5103], ["O", 0.3321, 0.8142, 0.5428], ["O", 0.4005, 0.9972, 0.896], ["O", 0.8912, 0.701, 0.8457], ["O", 0.1375, 0.389, 0.4878], ["Al", 0.4002, 0.1962, 0.5629], ["O", 0.6412, 0.3084, 0.9], ["O", 0.868, 0.0654, 0.8495], ["O", 0.2604, 0.5744, 0.5719], ["O", 0.2261, 0.5683, 0.8304], ["O", 0.5938, 0.4504, 0.6754], ["O", 0.231, 0.1123, 0.8553], ["O", 0.1128, 0.734, 0.5929], ["O", 0.8973, 0.7861, 0.5419], ["O", 0.7325, 0.2042, 0.5685], ["Ga", 0.9868, 0.6869, 0.5063], ["Al", 0.167, 0.7938, 0.9245], ["O", 0.4445, 0.4604, 0.613], ["O", 0.409, 0.391, 0.4577], ["O", 0.4816, 0.5149, 0.532], ["O", 0.629, 0.2887, 0.7364], ["O", 0.5033, 0.7869, 0.9461], ["O", 0.524, 0.7718, 0.8702], ["Al", 0.3339, 0.2139, 0.8451], ["O", 0.3335, 0.0809, 0.5317], ["O", 0.0874, 0.6793, 0.7628], ["O", 0.6641, 0.1123, 0.7999], ["Al", 0.7287, 0.1942, 0.7594], ["O", 0.6495, 0.6889, 0.6918], ["Al", 0.3868, 0.8431, 0.7772], ["O", 0.8699, 0.4301, 0.4493], ["Al", 0.6036, 0.6913, 0.9176], ["Al", 0.7081, 0.4441, 0.8943], ["Ga", 0.3109, 0.4324, 0.5876], ["O", 0.6855, 0.7986, 0.5026], ["Al", 0.9527, 0.4882, 0.6659], ["O", 0.0718, 0.1971, 0.8957], ["Al", 0.5161, 0.0825, 0.7892], ["O", 0.8346, 0.2115, 0.9234], ["O", 0.3049, 0.7536, 0.9016], ["Ga", 0.4087, 0.0092, 0.709], ["O", 0.2796, 0.6094, 0.4925], ["O", 0.0772, 0.1617, 0.625], ["Al", 0.1098, 0.2206, 0.8403], ["O", 0.7273, 0.433, 0.8349], ["O", 0.8943, 0.8571, 0.4621], ["O", 0.6895, 0.6257, 0.5674], ["O", 0.9878, 0.9326, 0.6379], ["O", 0.7094, 0.3653, 0.5025], ["O", 0.3517, 0.9013, 0.4667]]}, "definitions": "The barrier for holes is the channel's valence edge less the insulator's, and that for electrons is the insulator's conduction edge less the channel's. By our own rule, the glass's valence edge passes over one filled level for every 20 anions, which in oxides usually puts it 0.2 to 0.7 eV under the highest, and with nitrogen can put it further. Its conduction edge passes over up to as many empty levels that are spread over fewer than ten atoms.", "run_times": ["r²SCAN and HSE06 on the channel's crystal in our DFT code (8 atoms): 279 s on 16 vCPUs (AMD EPYC).", "melt, quench and vibrations of the glass with PET-MAD, 6 runs (125 atoms): 2,563 to 3,198 s each on 4 vCPUs (AMD EPYC).", "r²SCAN relaxation of the glass in our DFT code, 6 runs (125 atoms): 83 to 258 s each on 16 vCPUs (AMD EPYC).", "levels of the glass in our DFT code, once with HSE06 and twice with dielectric-dependent PBE0, 6 runs (125 atoms): 264 to 330 s each on 16 vCPUs (AMD EPYC).", "melt and quench of the insulator on the channel with PET-MAD, 10 runs (270 atoms): 1,640 to 2,288 s each on 16 vCPUs (AMD EPYC).", "r²SCAN relaxation of the stack in our DFT code, 10 runs (270 atoms): 268 to 981 s each on 16 vCPUs (AMD EPYC, Intel Xeon)."]}